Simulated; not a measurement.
{"formula": "BaPt2In9", "space_group": "P6/mmm", "property": "plasma frequency and Fermi velocity", "method": {"name": "r²SCAN", "program": "The DFT code and BoltzTraP2 26.3.1", "known_error": "In our tests on 28 metals, its plasma frequencies missed the measured ones by 13% in the median and were mostly too high, most of all in the magnets Fe and FeSn, at 1.7 and 2.6 times the measured."}, "notes": ["BoltzTraP2 interpolated the bands from 432 irreducible k-points. The sums over the Fermi surface are at 300 K, without spin–orbit coupling. The plasma frequency is Drude's, unscreened. All electrons are taken to have one mean free path λ, which isn't calculated. Correlations that make electrons heavier are left out."], "values": {"plasma_frequency_eV": 3.49, "rms_fermi_velocity_1e5_m_per_s": 5.49, "resistivity_times_mean_free_path_1e-16_ohm_m2": 24.4, "lowest_plasma_frequency_eV": 3.42, "highest_plasma_frequency_eV": 3.63, "resistivity_times_mean_free_path_along_best_axis_1e-16_ohm_m2": 22.0, "resistivity_times_mean_free_path_along_worst_axis_1e-16_ohm_m2": 25.9}, "structure": {"cell": {"a": 9.025, "c": 4.383}, "sites": [["Ba", "1a", 0, 0, 0], ["Pt", "2c", "1/3", "2/3", 0], ["In", "3f", 0.5, 0, 0], ["In", "6m", 0.2057, 0.4114, 0.5]], "relaxed_in": "r²SCAN", "starting_structure": "a calculated one from the Alexandria database"}, "ground_state": {"method": "r²SCAN", "program": "dft", "energy_above_hull_meV_per_atom": 99, "magnetic_order": "none"}, "notes_on_the_results": {"notes": ["The plasma frequency is 3.42 eV in the ab plane and 3.63 along c, with a root mean square of 3.49. On their own k-mesh, these sums have 0.40 states per eV and atom at the Fermi level.", "The resistivity times λ is 25.9 × 10⁻¹⁶ Ω m² in the ab plane and 22.0 along c, with a harmonic mean of 24.4."]}, "run_times": {"this_property": ["r²SCAN single point with band energies (12 atoms, 225 k-points, bands at 30 k-points): 28 s on 4 vCPUs (Intel Xeon).", "r²SCAN single point with band energies, 6 runs (12 atoms, 225 k-points): from 15 s to 37 s (both of those: bands at 320 k-points) on 16 vCPUs, summing to 2.5 min.", "BoltzTraP2, band interpolation and Boltzmann transport, 4 runs (12 atoms): from 11 s (7 bands, 80 irreducible k-points) to 12 s (8 bands, 432 irreducible k-points) on 4 vCPUs (AMD EPYC), summing to 46 s.", "Together these used 45 vCPU-minutes."]}}